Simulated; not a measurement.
{"defect": "interstitial O", "place": "2.6 Å into the amorphous In₃GaZn₂O₈ from interface 2, amorphous In₃GaZn₂O₈ over amorphous Al₂O₃", "stack": "amorphous Al₂O₃ on amorphous In₃GaZn₂O₈", "series": ["interstitial O in a stack of amorphous Al₂O₃ on amorphous In₃GaZn₂O₈, by its depth at interface 2, amorphous In₃GaZn₂O₈ over amorphous Al₂O₃"], "model": "The clean cell has 270 atoms and is 11.0 × 11.0 Å in the plane. It repeats 15 Å of amorphous In₃GaZn₂O₈ and 12 Å of amorphous Al₂O₃, with no vacuum. The periodic stack has 15 Å of amorphous In₃GaZn₂O₈ and 12 Å of amorphous Al₂O₃, with two abrupt interfaces and no hydrogen. Both glasses were melted and quenched together, with walls to keep their cations from mixing, on the learned potential NEP89, and then annealed on the learned potential PET-MAD, while a restraint kept the layers from polarising along the normal. This one was chosen from 8 that r²SCAN relaxed, by their energies, gaps, built-in fields and odd coordinations. It was quenched as InGaZnO₄, and In then replaced half of the Ga, evenly in depth and on the sites with more neighbours. r²SCAN aged it by keeping whichever of 882 local disturbances lowered it, and relaxed its atoms and its period at a fixed area. The glass rearranged on that replacement, with atoms moving by up to 2.1 Å, so a site may have other neighbours than in the InGaZnO₄ stack. It is one model of many possible local structures.", "method": "Plane-wave PAW DFT in our DFT code, with waves that fade out about a cutoff of 510 eV and end at 561, the one k-point (¼, ¼, ¼) and 0.01 eV of Gaussian smearing. The meta-GGA r²SCAN and the screened hybrid HSE06 each relaxed all the atoms, at a fixed lattice. The learned potential PET-MAD, which knows no charge, relaxed 76 starts near this site and proposed 32 forms. Rough neutral single points, and then the relaxed states' orbitals, suggested which charges could be stable with the Fermi level between about -0.3 and 2.5 eV on HSE06's scale below. No charge past ±4 was tried, nor past ±2 in a cell that differs from the clean one only by an O atom or an added H. r²SCAN relaxed the likeliest forms, and some that were built by rule, with the charge +2, +1, 0, −1 or −2. In each charge that it held, it also relaxed any new form among the lowest two that another learned potential found from those forms and 32 or more distortions. That search had two rounds, whose starts and forms are counted together, repeats included. The second had more and other distortions, and handed up to twice as many forms to r²SCAN. HSE06 relaxed the lowest of them and further starts, with the charge +2, +1, 0, −1 or −2. Each charge's lowest state was then solved again, in every functional, with a free spin and a search for lower electronic states. A charge counts only if it stays at the defect. Its periodic images are removed by this study's own solution of Komsa and Pasquarello's model, with a Gaussian charge and a fitted dipole between layers of calculated permittivity, lined up at the far atoms. As a check, HSE06 relaxed each state again in a cell of twice the area, without that search. A layer's band edges are calculated apart, in the same functional on a k-mesh, and lined up by the potential at its inner atoms. They are the bulk material's, and lack a thin layer's confinement, though a monolayer's are those of the lone sheet. A crystal's have r²SCAN's shift from spin–orbit coupling, which nothing else has, and a glass's lie in the tails of its bands. No energy has vibrations or temperature.", "known_errors": "Against 10 measured levels of dangling bonds at Si and SiC under SiO₂, HSE06 was 0.58 eV off on average (28% of the gap). That failed our check, as it did no better between like cases than predicting no change. On Si its +1/0 levels were on average 0.31 eV too low (28%), and its 0/−1 levels 0.13 eV too high (12%). On SiC those of a C adatom over a second-layer C, which may not be the measured centre, were 2.01 eV too high (62%). Against 46 measured levels of main-group defects in bulk crystals, placed in the middle of such stacks' channels, HSE06 gave a value for 43, and was 0.13 eV off on average (7% of the gap). That missed our marks, but beat predicting no change between like cases. Against 24 measured levels of transition metals placed likewise, HSE06 was 0.18 eV off on average (13% of the gap). That passed our check. Against 9 measured levels in insulators, which are less surely assigned, HSE06 gave a value for 7, and was 0.54 eV off on average (8% of the insulator's calculated gap), mostly too low. That missed our marks, but beat predicting no change between like cases. Against 36 measured valence offsets at insulators, HSE06 was 0.73 eV off on average (36% of their size), mostly too low. That missed our marks, but beat predicting no change between like cases. HSE06's isotropic hyperfine couplings were a median of 22% from 9 measured ones. That missed our marks, but beat predicting no change between like cases. A 4×4 k-mesh moved r²SCAN's formation energies of seven defects by up to 0.03 eV (about 1%) in a stack on Si that is 12 Å wide, and a Si vacancy's by 0.18 eV (about 5%) in one of 11 Å. The search for forms had one round unless the method says two, and it can miss a lower one, above all in a glass. After one round, a harder search put some charge over 0.1 eV lower in r²SCAN in 18 of 70 random defects, by 0.55 eV on average (19% of those formation energies) and up to 1.3. After two, a third round did so in 8 of 50 others, by 0.47 eV on average (23% of those formation energies) and up to 1.0. A state with fewer than two unpaired electrons had our DFT code's light search for lower electronic states, and its standard one lowered none of 180 such states. In 139 defects, VASP's r²SCAN levels on the same structures differed by 0.02 eV on average (0.8% of the first layer's HSE06 gap).", "notes": ["In a cell of twice the area, charge +1 relaxed to other bonds, which is part of its change there.", "A level within about 1 eV of an edge of amorphous In₃GaZn₂O₈ may be that of a carrier which the glass traps by itself, beside the defect.", "In charge −1 it lies 1.1 Å into the amorphous In₃GaZn₂O₈ from interface 2, amorphous In₃GaZn₂O₈ over amorphous Al₂O₃.", "In charge −2 it lies 1.1 Å into the amorphous In₃GaZn₂O₈ from interface 2, amorphous In₃GaZn₂O₈ over amorphous Al₂O₃."], "conventions": "Edges, levels and orbitals count from each functional's own valence edge of amorphous In₃GaZn₂O₈, where that layer comes nearest to the defect. A formation energy has the Fermi level there, and exchanges atoms with O₂ molecules. Atoms keep their numbers in the clean stack. The near atoms' places count from the defect's centre, with z across the layers. Each is at its periodic image nearest that, so a bond may cross the cell's edge. An IAO charge is an atom's charge in our DFT code's intrinsic atomic orbitals. A distortion includes any shift of whole layers against each other, which so small a cell can exaggerate.", "band_edges_eV": {"HSE06": {"amorphous In₃GaZn₂O₈": {"valence": 0.0, "conduction": 2.26}, "amorphous Al₂O₃": {"valence": -0.49, "conduction": 4.94}}, "HISS": {"amorphous In₃GaZn₂O₈": {"valence": 0.0, "conduction": 3.19}, "amorphous Al₂O₃": {"valence": -0.59, "conduction": 5.92}}, "TASK": {"amorphous In₃GaZn₂O₈": {"valence": 0.0, "conduction": 2.07}, "amorphous Al₂O₃": {"valence": -0.62, "conduction": 5.5}}, "r²SCAN": {"amorphous In₃GaZn₂O₈": {"valence": 0.0, "conduction": 1.18}, "amorphous Al₂O₃": {"valence": -0.5, "conduction": 3.87}}}, "lowest held charges as the Fermi level rises through the gap of amorphous In₃GaZn₂O₈": {"HSE06": ["+1", "0", "−2"], "HISS": ["+1", "0", "−2"], "TASK": ["0", "−2"], "r²SCAN": ["+1", "0", "−1", "−2"]}, "charge_transition_levels": [{"charges": "+1/0", "eV": {"HISS": 1.49, "TASK": -0.21, "r²SCAN": 0.02}, "against amorphous In₃GaZn₂O₈": {"in the gap": ["HSE06", "HISS", "r²SCAN"], "under the valence edge": ["TASK"]}, "in_HSE06": {"both_charges_can_be_the_lowest": true, "mass_weighted_distortion_angstrom_root_u": 13.1, "note": "The two charges differ in their bonds, so the distortion and any relaxation energy include that rebonding, which may have a barrier.", "from the edges of amorphous In₃GaZn₂O₈, eV": {"over_valence": 0.94, "under_conduction": 1.32}, "from the edges of amorphous Al₂O₃, eV": {"over_valence": 1.43, "under_conduction": 4.0}, "at the fixed atoms of charge +1": {"vertical_level_eV": 2.92, "relaxation_energy_eV": 1.98}, "eV in a cell of twice the area": 0.82}}, {"charges": "0/−1", "eV": {"TASK": 0.48, "r²SCAN": 0.44}, "against amorphous In₃GaZn₂O₈": {"in the gap": ["HSE06", "TASK", "r²SCAN"]}, "in_HSE06": {"both_charges_can_be_the_lowest": false, "mass_weighted_distortion_angstrom_root_u": 14.5, "note": "The two charges differ in their bonds, so the distortion and any relaxation energy include that rebonding, which may have a barrier.", "from the edges of amorphous In₃GaZn₂O₈, eV": {"over_valence": 1.48, "under_conduction": 0.78}, "from the edges of amorphous Al₂O₃, eV": {"over_valence": 1.97, "under_conduction": 3.47}, "eV in a cell of twice the area": 1.52}}, {"charges": "0/−2", "eV": {"HISS": 1.83, "TASK": 0.48, "r²SCAN": 0.49}, "against amorphous In₃GaZn₂O₈": {"in the gap": ["HSE06", "HISS", "TASK", "r²SCAN"]}, "in_HSE06": {"both_charges_can_be_the_lowest": true, "mass_weighted_distortion_angstrom_root_u": 14.4, "note": "The two charges differ in their bonds, so the distortion and any relaxation energy include that rebonding, which may have a barrier.", "from the edges of amorphous In₃GaZn₂O₈, eV": {"over_valence": 1.36, "under_conduction": 0.91}, "from the edges of amorphous Al₂O₃, eV": {"over_valence": 1.85, "under_conduction": 3.59}, "eV in a cell of twice the area": 1.39}}, {"charges": "−1/−2", "eV": {"TASK": 0.48, "r²SCAN": 0.53}, "against amorphous In₃GaZn₂O₈": {"in the gap": ["HSE06", "TASK", "r²SCAN"]}, "in_HSE06": {"both_charges_can_be_the_lowest": false, "mass_weighted_distortion_angstrom_root_u": 4.5, "from the edges of amorphous In₃GaZn₂O₈, eV": {"over_valence": 1.24, "under_conduction": 1.03}, "from the edges of amorphous Al₂O₃, eV": {"over_valence": 1.73, "under_conduction": 3.71}, "at the fixed atoms of charge −2": {"vertical_level_eV": 0.15, "relaxation_energy_eV": 1.09}, "eV in a cell of twice the area": 1.26}}], "U = E(q+1) + E(q−1) − 2E(q), in eV, by q": {"0": {"HSE06": 0.54, "TASK": 0.7, "r²SCAN": 0.41}, "−1": {"HSE06": -0.24, "TASK": 0.0, "r²SCAN": 0.1}}, "charge_states": [{"charge": "+1", "formation_energy_eV": {"HISS": -0.76, "r²SCAN": 0.75}, "in_HSE06": {"net_spin_moment_mu_B": 1, "atoms": [{"atom": "O271", "bonds_angstrom": {"O121": 1.293, "Zn48": 2.05}, "bond_angles_degrees": [115.0], "iao_charge": -0.29}, {"atom": "O121", "bonds_angstrom": {"O271": 1.293, "Zn58": 2.179, "In34": 2.245}, "bond_angles_degrees": [112.6, 116.3, 128.4], "iao_charge": -0.23, "iao_charge_in_the_clean_stack": -0.97}, {"atom": "Ga5", "bonds_angstrom": {"O257": 1.866, "O89": 1.911, "O135": 1.95, "O96": 1.989}, "bond_angles_degrees": [75.6, 89.1, 100.6, 102.2, 157.7, 158.6], "iao_charge": 1.11, "iao_charge_in_the_clean_stack": 1.07}, {"atom": "In26", "bonds_angstrom": {"O93": 2.095, "O80": 2.098, "O69": 2.104, "O198": 2.216, "O87": 2.257}, "iao_charge": 1.19, "iao_charge_in_the_clean_stack": 1.22}, {"atom": "O76", "bonds_angstrom": {"Ga20": 1.859, "Zn48": 1.932, "In28": 2.019}, "bond_angles_degrees": [102.8, 120.1, 134.4], "iao_charge": -0.95, "iao_charge_in_the_clean_stack": -0.91}, {"atom": "In28", "bonds_angstrom": {"O76": 2.019, "O114": 2.048, "O214": 2.055, "O77": 2.074}, "bond_angles_degrees": [91.2, 96.1, 97.9, 105.5, 115.8, 149.9], "iao_charge": 1.26, "iao_charge_in_the_clean_stack": 1.25}, {"atom": "O94", "bonds_angstrom": {"Al155": 1.823, "Al148": 1.835, "Zn49": 2.005}, "bond_angles_degrees": [93.2, 128.4, 136.9], "iao_charge": -1.02, "iao_charge_in_the_clean_stack": -0.95}, {"atom": "Zn48", "bonds_angstrom": {"O76": 1.932, "O93": 1.938, "O247": 1.944, "O271": 2.05}, "bond_angles_degrees": [97.9, 99.3, 108.2, 112.1, 115.0, 121.5], "iao_charge": 1.52, "iao_charge_in_the_clean_stack": 1.52}], "new_bonds_angstrom": {"In27–O120": 2.44, "Zn48–O271": 2.05, "Zn58–O121": 2.18, "O121–O271": 1.29, "Al170–O222": 2.17}, "broken_bonds_angstrom": {"Ga5–O121": 2.91, "In26–O76": 3.05, "In28–O94": 3.19, "Zn48–O121": 2.85, "O97–Al187": 2.72, "Al159–O249": 2.45, "Al165–O222": 2.99}, "largest_move_of_a_host_atom_angstrom": {"within 5 Å": 0.75, "beyond": 0.67}, "hirshfeld_spins": {"O121": 0.5, "O271": 0.44}, "hyperfine_couplings_MHz": [{"atom": "O121", "isotope": "O-17", "isotropic": -56.3, "principal_values": [-244.3, 35.5, 39.9]}, {"atom": "O271", "isotope": "O-17", "isotropic": -48.6, "principal_values": [-213.5, 31.5, 36.1]}, {"atom": "Zn48", "isotope": "Zn-67", "isotropic": -6.1, "principal_values": [-7.2, -5.7, -5.5]}, {"atom": "O238", "isotope": "O-17", "isotropic": -1.8, "principal_values": [-6.1, 0.4, 0.5]}], "localised_orbitals": [{"eV": 2.3, "spin": "down", "filling": 0.0, "share_on_the_near_atoms": 0.97, "largest_shares": {"O121": 0.47, "O271": 0.42}}], "included_correction_for_periodic_images_eV": 0.04, "near_atoms_angstrom": {"O271": [0.59, 0.17, -0.23], "O121": [-0.19, 0.7, 0.66], "Ga5": [-0.82, -0.27, -2.01], "Zn58": [-2.21, -0.12, 0.79], "Zn48": [2.59, 0.41, 0.12], "O96": [-0.3, -2.13, -1.54], "O135": [-0.73, 1.67, -2.03], "O238": [-1.42, -1.72, 1.58], "O257": [-2.49, -0.16, -1.19], "In34": [0.38, 1.88, 2.48], "In19": [-0.84, -3.11, 0.19], "O256": [-2.45, 2.09, 0.51], "O243": [0.69, -0.2, 3.23], "O89": [0.49, -0.75, -3.32], "In9": [2.19, -1.69, -2.34], "O247": [3.23, -0.76, 1.54], "O93": [3.27, -0.01, -1.65], "O131": [0.94, -3.27, 1.41], "O76": [2.98, 2.3, 0.12], "O114": [1.15, 4.07, -2.2], "In28": [2.96, 3.74, -1.29], "Ga20": [4.02, 2.51, 1.65], "O198": [-5.17, -1.31, -0.26], "In26": [5.2, 0.62, -1.14], "O87": [5.32, 1.24, 1.03], "O214": [3.95, 2.95, -2.91], "O80": [-4.94, 2.5, -1.47], "O69": [-4.99, -0.34, -2.82], "O77": [2.63, 5.32, 0.02], "Zn49": [-4.88, 4.55, -0.66], "Al148": [-5.17, 3.31, -3.15], "O94": [-5.41, 5.02, -2.54], "Al155": [5.37, -4.45, -3.52]}}, "change of HSE06's formation energy in a cell of twice the area, eV": 0.13, "higher_forms_without_the_electronic_search": {"HSE06": [{"eV_higher": 0.16, "net_spin_moment_mu_B": 1, "new_bonds_angstrom": {"Ga5–O118": 2.12, "In27–O120": 2.49, "Zn58–O271": 2.16, "O121–O271": 1.29, "Al170–O222": 2.11}, "broken_bonds_angstrom": {"Ga5–O121": 3.36, "In28–O94": 3.12, "O97–Al187": 2.7, "Al159–O249": 2.46, "Al165–O222": 2.95}}], "r²SCAN": [{"eV_higher": 0.12, "net_spin_moment_mu_B": 1, "new_bonds_angstrom": {"Ga5–O118": 2.2, "Zn58–O271": 2.14, "O121–O271": 1.32, "Al170–O222": 2.08}, "broken_bonds_angstrom": {"Ga5–O121": 3.31, "In28–O94": 2.91, "O97–Al187": 2.67, "Al159–O249": 2.45, "Al165–O222": 2.92}}, {"eV_higher": 0.47, "net_spin_moment_mu_B": 1, "new_bonds_angstrom": {"Zn48–O271": 1.96, "O121–O271": 1.35}, "broken_bonds_angstrom": {"In34–O121": 2.54, "Zn48–O121": 2.67}}, {"eV_higher": 0.55, "net_spin_moment_mu_B": 1, "new_bonds_angstrom": {"In17–O271": 2.27, "O238–O271": 1.34}, "broken_bonds_angstrom": {"In17–O238": 3.11}}]}}, {"charge": "0", "formation_energy_eV": {"HSE06": 0.86, "HISS": 0.73, "r²SCAN": 0.77}, "in_HSE06": {"net_spin_moment_mu_B": 0, "atoms": [{"atom": "O271", "bonds_angstrom": {"O121": 1.44, "Ga5": 1.913, "Zn58": 2.158}, "bond_angles_degrees": [91.0, 109.7, 113.2], "iao_charge": -0.53}, {"atom": "Ga5", "bonds_angstrom": {"O257": 1.886, "O89": 1.908, "O271": 1.913, "O135": 1.926, "O96": 2.11}, "iao_charge": 1.1, "iao_charge_in_the_clean_stack": 1.07}, {"atom": "O121", "bonds_angstrom": {"O271": 1.44, "Zn48": 1.924, "In34": 2.114}, "bond_angles_degrees": [96.2, 104.9, 115.5], "iao_charge": -0.55, "iao_charge_in_the_clean_stack": -0.97}], "new_bonds_angstrom": {"Ga5–O271": 1.91, "Zn58–O271": 2.16, "O121–O271": 1.44}, "broken_bonds_angstrom": {"Ga5–O121": 2.81}, "largest_move_of_a_host_atom_angstrom": {"within 5 Å": 0.87, "beyond": 0.17}, "included_correction_for_periodic_images_eV": 0.0, "near_atoms_angstrom": {"O271": [0.0, 0.0, 0.0], "O121": [0.63, 1.25, 0.34], "Ga5": [-0.69, -0.04, -1.78], "Zn58": [-2.0, -0.05, 0.81], "Zn48": [2.44, 0.6, 0.26], "O96": [-0.31, -2.09, -1.51], "O257": [-2.49, -0.01, -1.22], "O238": [-1.48, -1.77, 1.65], "O135": [-0.74, 1.87, -2.05], "In34": [0.37, 1.89, 2.34], "O256": [-2.27, 2.07, 0.56], "In19": [-0.85, -3.09, 0.2], "O243": [0.71, -0.17, 3.16], "O93": [3.0, -0.03, -1.49], "In9": [1.97, -1.66, -2.14], "O89": [0.33, -0.65, -3.28], "O131": [0.97, -3.22, 1.37]}}, "change of HSE06's formation energy in a cell of twice the area, eV": 0.01, "higher_forms_without_the_electronic_search": {"HSE06": [{"eV_higher": 0.05, "net_spin_moment_mu_B": 0, "new_bonds_angstrom": {"Ga5–O271": 1.95, "Zn48–O271": 1.96, "Zn58–O121": 2.02, "O121–O271": 1.44}, "broken_bonds_angstrom": {"Ga5–O121": 2.56, "In26–O76": 2.81, "In28–O94": 2.75, "Zn48–O121": 2.82, "O97–Al187": 2.6, "Al165–O222": 2.85}}], "r²SCAN": [{"eV_higher": 0.08, "net_spin_moment_mu_B": 0, "new_bonds_angstrom": {"Ga5–O271": 1.95, "Zn48–O271": 1.95, "Zn58–O121": 2.02, "O121–O271": 1.48, "Al170–O222": 2.21}, "broken_bonds_angstrom": {"Ga5–O121": 2.54, "Zn48–O121": 2.82, "O97–Al187": 2.56, "Al165–O222": 2.82}}, {"eV_higher": 0.23, "net_spin_moment_mu_B": 0, "new_bonds_angstrom": {"Ga5–O271": 1.96, "In9–O271": 2.26, "In19–O126": 2.4, "O96–O271": 1.47}, "broken_bonds_angstrom": {"Ga5–O96": 2.75, "In9–O96": 2.83}}, {"eV_higher": 0.28, "net_spin_moment_mu_B": 0, "new_bonds_angstrom": {"In34–O271": 2.15, "Zn58–O271": 2.07, "O121–O271": 1.47, "Al170–O222": 2.17}, "broken_bonds_angstrom": {"In34–O121": 3.09, "Al165–O222": 2.69}}, {"eV_higher": 0.46, "net_spin_moment_mu_B": 2, "new_bonds_angstrom": {"Ga5–O271": 1.89, "In9–O271": 2.08, "Zn48–O271": 1.91, "Zn58–O121": 2.03, "O73–Al151": 1.96, "O93–Al170": 1.84}, "broken_bonds_angstrom": {"In9–O89": 2.55, "Zn48–O93": 3.36, "Al151–O233": 2.63, "Al165–O222": 2.51}}, {"eV_higher": 0.53, "net_spin_moment_mu_B": 2, "new_bonds_angstrom": {"Ga5–O271": 1.9, "In9–O271": 2.11, "Zn48–O67": 2.26, "Zn48–O271": 1.9, "Zn58–O121": 2.07, "O93–Al170": 1.84}, "broken_bonds_angstrom": {"Zn48–O93": 3.45, "Al165–O222": 2.59}}]}}, {"charge": "−1", "formation_energy_eV": {"HSE06": 2.34, "r²SCAN": 1.21}, "in_HSE06": {"net_spin_moment_mu_B": 1, "atoms": [{"atom": "O271", "bonds_angstrom": {"Ga5": 1.858, "Zn48": 1.92, "In9": 2.021}, "bond_angles_degrees": [104.9, 112.5, 115.4], "iao_charge": -0.94}, {"atom": "O69", "bonds_angstrom": {"Al170": 1.884, "In27": 2.142}, "bond_angles_degrees": [112.5], "iao_charge": -0.55, "iao_charge_in_the_clean_stack": -0.86}, {"atom": "Ga5", "bonds_angstrom": {"O271": 1.858, "O257": 1.939, "O135": 1.977, "O89": 1.987, "O96": 2.073}, "iao_charge": 1.07, "iao_charge_in_the_clean_stack": 1.07}, {"atom": "O121", "bonds_angstrom": {"Zn48": 1.955, "Zn58": 1.986, "In34": 2.04}, "bond_angles_degrees": [95.8, 99.6, 154.0], "iao_charge": -1.1, "iao_charge_in_the_clean_stack": -0.97}, {"atom": "In9", "bonds_angstrom": {"O271": 2.021, "O128": 2.046, "O92": 2.153, "O93": 2.219, "O97": 2.257}, "iao_charge": 1.22, "iao_charge_in_the_clean_stack": 1.19}, {"atom": "O89", "bonds_angstrom": {"Al160": 1.743, "Al143": 1.968, "Ga5": 1.987}, "bond_angles_degrees": [99.7, 112.0, 147.2], "iao_charge": -0.86, "iao_charge_in_the_clean_stack": -0.82}, {"atom": "In26", "bonds_angstrom": {"O93": 2.038, "O80": 2.071, "O87": 2.214, "O76": 2.239, "O198": 2.365}, "iao_charge": 1.23, "iao_charge_in_the_clean_stack": 1.22}, {"atom": "Zn48", "bonds_angstrom": {"O271": 1.92, "O121": 1.955, "O247": 2.054, "O76": 2.102}, "bond_angles_degrees": [85.3, 97.7, 100.1, 122.6, 124.1, 125.0], "iao_charge": 1.52, "iao_charge_in_the_clean_stack": 1.52}], "new_bonds_angstrom": {"Ga5–O271": 1.86, "In9–O271": 2.02, "Zn48–O271": 1.92, "Zn58–O121": 1.99, "O73–Al151": 1.92, "O93–Al170": 1.81, "O139–Al141": 2.16}, "broken_bonds_angstrom": {"Ga5–O121": 2.49, "In9–O89": 2.8, "In26–O69": 2.57, "Zn48–O93": 3.44, "Al151–O233": 2.64}, "largest_move_of_a_host_atom_angstrom": {"within 5 Å": 1.31, "beyond": 0.52}, "hirshfeld_spins": {"O69": 0.68, "O93": 0.25}, "hyperfine_couplings_MHz": [{"atom": "O69", "isotope": "O-17", "isotropic": -42.2, "principal_values": [-267.1, 68.9, 71.7]}, {"atom": "In27", "isotope": "In-115", "isotropic": -133.5, "principal_values": [-139.1, -132.4, -129.2]}, {"atom": "In9", "isotope": "In-115", "isotropic": -117.8, "principal_values": [-125.6, -124.4, -103.6]}, {"atom": "O93", "isotope": "O-17", "isotropic": -29.2, "principal_values": [-121.2, 16.3, 17.3]}], "included_correction_for_periodic_images_eV": 0.0, "near_atoms_angstrom": {"O121": [0.07, 0.75, 0.63], "Ga5": [-0.36, 0.06, -1.72], "Zn58": [-1.77, 0.05, 0.89], "Zn48": [1.99, 0.56, 0.3], "O271": [1.48, 0.13, -1.5], "O257": [-2.2, 0.03, -1.12], "O96": [-0.28, -2.0, -1.48], "O238": [-1.41, -1.75, 1.67], "In34": [0.26, 1.87, 2.32], "O135": [-0.78, 1.92, -2.23], "In19": [-0.77, -3.05, 0.2], "O256": [-2.37, 2.21, 0.53], "O243": [0.72, -0.2, 3.28], "In9": [2.16, -1.65, -2.19], "O247": [3.24, -0.63, 1.42], "O89": [-0.09, -0.68, -3.55], "O131": [1.02, -3.23, 1.4], "O76": [3.3, 2.15, -0.15], "Al143": [-0.53, -2.57, -3.21], "In27": [-3.44, -1.49, -1.79], "O128": [3.04, -2.89, -0.81], "O93": [4.04, -0.48, -2.25], "O92": [1.24, -3.36, -3.11], "Al160": [0.19, 0.57, -4.73], "In26": [4.92, 0.85, -0.99], "O198": [-5.07, -1.16, -0.28], "O97": [3.09, -1.9, -4.23], "O69": [-4.81, -0.29, -2.91], "O80": [-4.91, 2.5, -1.45], "O87": [5.43, 1.32, 1.12], "Al170": [4.8, -1.31, -3.68]}}, "change of HSE06's formation energy in a cell of twice the area, eV": 0.05, "higher_forms_without_the_electronic_search": {"r²SCAN": [{"eV_higher": 0.22, "net_spin_moment_mu_B": 1, "new_bonds_angstrom": {"Ga5–O271": 1.87, "In9–O271": 2.05, "Zn48–O271": 1.9, "Zn58–O121": 2.05, "O93–Al170": 1.83}, "broken_bonds_angstrom": {"Ga5–O89": 2.52, "Zn48–O93": 3.43}}, {"eV_higher": 0.35, "net_spin_moment_mu_B": 1, "new_bonds_angstrom": {"Ga5–O271": 1.85, "In9–O271": 2.11, "Zn48–O67": 2.17, "Zn48–O271": 1.85, "Zn58–O121": 1.95, "O93–Al170": 1.85}, "broken_bonds_angstrom": {"Ga5–O121": 2.43, "Zn48–O93": 3.28, "Zn48–O121": 2.71, "Zn58–O256": 2.47, "Al165–O222": 2.6}}, {"eV_higher": 1.0, "net_spin_moment_mu_B": 1, "new_bonds_angstrom": {"Ga5–O271": 1.87, "In9–O271": 2.16, "Zn48–O271": 1.94, "Zn58–O121": 2.16, "O73–Al151": 1.96}, "broken_bonds_angstrom": {"Ga5–O121": 2.73, "In9–O96": 2.87, "Al151–O233": 2.7}}, {"eV_higher": 1.11, "net_spin_moment_mu_B": 1, "new_bonds_angstrom": {"Ga5–O271": 1.9, "In9–O271": 2.24, "Zn46–O96": 2.14, "Zn48–O271": 2.23}, "broken_bonds_angstrom": {"Ga5–O96": 3.15, "Al187–O249": 2.54}}]}}, {"charge": "−2", "formation_energy_eV": {"HSE06": 3.57, "HISS": 4.39, "r²SCAN": 1.75}, "in_HSE06": {"net_spin_moment_mu_B": 0, "atoms": [{"atom": "O271", "bonds_angstrom": {"Ga5": 1.82, "Zn48": 1.91, "In9": 2.042}, "bond_angles_degrees": [105.0, 113.0, 119.9], "iao_charge": -0.95}, {"atom": "Ga5", "bonds_angstrom": {"O271": 1.82, "O257": 1.897, "O89": 1.953, "O135": 1.99, "O96": 2.094}, "iao_charge": 1.07, "iao_charge_in_the_clean_stack": 1.07}, {"atom": "O121", "bonds_angstrom": {"Zn48": 1.957, "Zn58": 1.961, "In34": 2.007}, "bond_angles_degrees": [99.0, 103.3, 151.5], "iao_charge": -1.12, "iao_charge_in_the_clean_stack": -0.97}, {"atom": "In9", "bonds_angstrom": {"O271": 2.042, "O128": 2.071, "O93": 2.073, "O92": 2.162, "O97": 2.336}, "iao_charge": 1.21, "iao_charge_in_the_clean_stack": 1.19}, {"atom": "O89", "bonds_angstrom": {"Al160": 1.742, "Ga5": 1.953, "Al143": 1.995}, "bond_angles_degrees": [99.0, 111.5, 149.1], "iao_charge": -0.86, "iao_charge_in_the_clean_stack": -0.82}, {"atom": "Zn48", "bonds_angstrom": {"O271": 1.91, "O121": 1.957, "O76": 2.054, "O247": 2.1}, "bond_angles_degrees": [85.9, 99.8, 102.1, 119.4, 123.6, 126.4], "iao_charge": 1.52, "iao_charge_in_the_clean_stack": 1.52}, {"atom": "O93", "bonds_angstrom": {"Al170": 1.812, "In26": 2.031, "In9": 2.073}, "bond_angles_degrees": [106.6, 107.3, 143.9], "iao_charge": -0.88, "iao_charge_in_the_clean_stack": -0.98}, {"atom": "Al151", "bonds_angstrom": {"O236": 1.788, "O217": 1.812, "O139": 1.885, "O125": 1.899, "O73": 1.901}, "iao_charge": 1.31, "iao_charge_in_the_clean_stack": 1.32}], "new_bonds_angstrom": {"Ga5–O271": 1.82, "In9–O271": 2.04, "Zn48–O271": 1.91, "Zn58–O121": 1.96, "O73–Al151": 1.9, "O93–Al170": 1.81, "O139–Al141": 2.13}, "broken_bonds_angstrom": {"Ga5–O121": 2.7, "In9–O89": 2.84, "Zn48–O93": 3.3, "Al151–O233": 2.63}, "largest_move_of_a_host_atom_angstrom": {"within 5 Å": 1.15, "beyond": 0.51}, "included_correction_for_periodic_images_eV": 0.15, "near_atoms_angstrom": {"O121": [0.07, 0.79, 0.73], "Ga5": [-0.45, 0.02, -1.81], "Zn58": [-1.74, 0.07, 0.89], "O271": [1.34, 0.13, -1.48], "Zn48": [1.96, 0.6, 0.26], "O257": [-2.21, 0.0, -1.1], "O96": [-0.29, -2.05, -1.51], "O238": [-1.42, -1.76, 1.68], "In34": [0.27, 1.91, 2.39], "O135": [-0.86, 1.9, -2.31], "In19": [-0.79, -3.06, 0.19], "O256": [-2.39, 2.22, 0.49], "O243": [0.7, -0.22, 3.34], "In9": [2.1, -1.64, -2.15], "O247": [3.2, -0.63, 1.43], "O131": [1.0, -3.22, 1.4], "O89": [-0.15, -0.7, -3.6], "O76": [3.27, 2.12, -0.15], "Al143": [-0.54, -2.62, -3.23], "O128": [2.97, -2.96, -0.81], "O93": [3.84, -0.52, -2.21], "O92": [1.24, -3.36, -3.14], "Al160": [0.17, 0.57, -4.75], "In26": [5.03, 0.72, -1.13], "O97": [3.12, -1.89, -4.24], "O73": [-1.19, 1.56, -5.3], "Al170": [4.85, -1.2, -3.55], "Al151": [-1.3, 2.29, -7.05], "O139": [-2.66, 3.3, -6.23], "O236": [-0.05, 3.55, -6.86], "O217": [-0.25, 1.09, -7.91], "O125": [-2.72, 1.53, -8.06]}}, "change of HSE06's formation energy in a cell of twice the area, eV": 0.07, "higher_forms_without_the_electronic_search": {"r²SCAN": [{"eV_higher": 0.39, "net_spin_moment_mu_B": 0, "new_bonds_angstrom": {"Ga5–O271": 1.82, "In9–O271": 2.07, "Zn48–O271": 1.88, "Zn58–O121": 2.04, "O93–Al170": 1.82}, "broken_bonds_angstrom": {"Ga5–O89": 2.68, "Zn48–O93": 3.28}}, {"eV_higher": 1.86, "net_spin_moment_mu_B": 0, "new_bonds_angstrom": {"Ga5–O271": 1.83, "In9–O271": 2.3, "In19–O126": 2.42, "In35–O121": 2.34, "In37–O64": 2.24, "Zn48–O271": 1.9, "Zn60–O231": 2.12}, "broken_bonds_angstrom": {"Ga5–O121": 3.83, "In9–O97": 2.83, "In34–O231": 2.55, "In35–O91": 2.59, "In35–O126": 2.51, "Zn48–O247": 3.37, "Al187–O249": 2.57}}]}}], "HSE06's levels beyond that range, without the electronic search, eV": {"+2/+1": -0.58}, "charges_tried_and_not_held": {"HISS": {"−1": "the charge or a change of bonds went elsewhere in the stack"}, "r²SCAN": {"+2": "the charge or a change of bonds went elsewhere in the stack"}}, "agreement_of_the_functionals": {"values_of_U_of_one_sign": "1 of 2", "formation_energies_of_one_sign": "3 of 4"}, "run_times": ["r²SCAN relaxation in our DFT code, 35 runs (270 to 271 atoms): 64 to 1,611 s each on 16 vCPUs (AMD EPYC, AMD EPYC 9755, Intel Xeon, Intel Xeon 6975P-C).", "search of the defect's forms with the learned potential PET-MAD, 2 runs (271 atoms): 442 to 495 s each on 16 vCPUs (AMD EPYC).", "r²SCAN single point with a search for lower states in our DFT code, 6 runs (270 to 271 atoms): 129 to 1,547 s each on 16 vCPUs (AMD EPYC, AMD EPYC 9755, Intel Xeon).", "r²SCAN rough single points on the proposed forms in our DFT code, 8 runs (271 atoms): 113 to 411 s each on 16 vCPUs (AMD EPYC, AMD EPYC 9755, Intel Xeon, Intel Xeon Platinum 8375C).", "relaxations with a learned potential, and not DFT, 9 runs (271 atoms): 10 to 25 s each on one shared H100.", "HSE06 relaxation in our DFT code, 2 runs (270 to 540 atoms): 25 to 32 s each on one H200.", "HSE06 single point with a search for lower states in our DFT code, 7 runs (270 to 271 atoms): 598 to 3,031 s each on 32 vCPUs (AMD EPYC, Intel Xeon).", "HSE06 relaxation in our DFT code, 4 runs (271 atoms): 675 to 1,157 s each on 32 vCPUs (AMD EPYC, Intel Xeon).", "HSE06 relaxation in our DFT code, 4 runs (271 atoms): 541 to 1,860 s each on 16 vCPUs (AMD EPYC, AMD EPYC 9755, Intel Xeon).", "HISS single point with a search for lower states in our DFT code, 5 runs (270 to 271 atoms): 751 to 2,747 s each on 32 vCPUs (AMD EPYC, Intel Xeon).", "TASK single point with a search for lower states in our DFT code, 5 runs (270 to 271 atoms): 136 to 319 s each on 16 vCPUs (AMD EPYC, Intel Xeon).", "HSE06 relaxation in our DFT code, 4 runs (541 atoms): 46 to 119 s each on one H100."]}